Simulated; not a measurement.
{"formula": "C13H4F5N", "space_group": "P-1", "property": "effective masses", "method": {"name": "r²SCAN+rVV10 without spin–orbit coupling or phonons, as the bare bands' conductivity masses, averaged over each edge's carriers at 300 K", "program": "The DFT code and BoltzTraP2 26.3.1"}, "notes": ["A carrier's mass is the harmonic mean over directions.", "The distance to the next band is the least at one k-point, among the states within 0.1 eV of the edge.", "Values are capped at 50 mₑ. A heavier mass is only rough, and the interpolation's noise can make it far too light.", "Coordinates of k are in the reciprocal axes of the conventional cell."], "caution": "The crystal's structure or ground state is in some doubt; see the notes after the results.", "structure": {"cell": {"a": 5.864, "b": 8.003, "c": 10.534, "alpha": 81.88, "beta": 78.16, "gamma": 85.31}, "sites": [["C", "2i", 0.0549, 0.3824, 0.2967], ["C", "2i", 0.0756, 0.3046, 0.0804], ["C", "2i", 0.0691, 0.1488, 0.6591], ["C", "2i", 0.0819, 0.228, 0.8672], ["C", "2i", 0.1452, 0.8378, 0.0817], ["C", "2i", 0.1542, 0.9148, 0.2945], ["C", "2i", 0.1498, 0.766, 0.8777], ["C", "2i", 0.1699, 0.3783, 0.1709], ["C", "2i", 0.1655, 0.6885, 0.6611], ["C", "2i", 0.1895, 0.2987, 0.9515], ["C", "2i", 0.1881, 0.2188, 0.7344], ["C", "2i", 0.2586, 0.9096, 0.1666], ["C", "2i", 0.2637, 0.7609, 0.7455], ["H", "2i", 0.2366, 0.9687, 0.361], ["H", "2i", 0.3604, 0.3488, 0.9176], ["H", "2i", 0.3599, 0.2657, 0.6944], ["H", "2i", 0.4269, 0.9629, 0.127], ["N", "2i", 0.2547, 0.835, 0.957], ["F", "2i", 0.1436, 0.4548, 0.3802], ["F", "2i", 0.1675, 0.1357, 0.5333], ["F", "2i", 0.2749, 0.6824, 0.538], ["F", "2i", 0.3748, 0.4506, 0.1314], ["F", "2i", 0.4703, 0.8281, 0.7022]], "relaxed_in": "r²SCAN+rVV10", "starting_structure": "a measured one from the Crystallography Open Database"}, "values": {"electron_mass_mₑ": 4.0, "electron_masses_by_direction_mₑ": {"at 8° from b": 1.8, "at 17° from c": 6.1, "at 4° from the normal to the bc plane": 22}, "electron_density_of_states_mass_mₑ": 4.4, "effective_density_of_conduction_states_at_300_K_per_cm3": 2.3e+20, "conduction_bottom_at": "Γ", "distance_to_the_next_conduction_band_eV": 0.34, "hole_mass_mₑ": 5.6, "hole_masses_by_direction_mₑ": {"along b": 2.5, "at 5° from a": 7.8, "normal to the ab plane": "over 50"}, "hole_density_of_states_mass_mₑ": 6.2, "effective_density_of_valence_states_at_300_K_per_cm3": 3.9e+20, "valence_top_at": "zone-boundary point k = (0, 0, 0.5)", "distance_to_the_next_valence_band_eV": 0.1}, "ground_state": {"method": "r²SCAN+rVV10", "program": "dft", "energy_above_hull_meV_per_atom": 323, "magnetic_order": "none"}, "notes_on_the_results": {"notes": ["The valence band comes within 0.02 eV of its top at Γ too.", "Holes, whose edge lies at the zone-boundary point k = (0, 0, 0.5): 2.46 mₑ along b, 7.85 at 5° from a and 1700 normal to the ab plane, with a harmonic mean of 5.62. Their band comes within 0.02 eV of that edge at Γ, where the gap counts as direct. Their density-of-states mass, with all bands and valleys, is 6.21 mₑ. At the edge's own wavevector, the next band lies 0.18 eV lower. Among the states within 0.1 eV of the edge, that vertical distance falls to about 0.10 eV.", "The remaining notes are on the crystal's structure and ground state.", "Its volume ends 7% smaller than in the measured structure from which it began. The calculation leaves out thermal and zero-point expansion.", "In our tests on crystals of molecules, so narrow a gap in r²SCAN+rVV10 was typically 25 to 40% narrower than HSE06's, which may itself be too narrow."], "on_the_method": {"known_error": "We have no test on crystals of molecules or on bands as narrow as its electrons' and holes', whose masses depend strongly on the functional, and whose real carriers often hop as small polarons."}}, "run_times": {"this_property": ["r²SCAN+rVV10 single point with band energies, 5 runs (46 atoms, 24 k-points): from 9 s (bands at 1 k-point) to 86 s (bands at 320 k-points) on 16 vCPUs (Intel Xeon), summing to 4.2 min.", "BoltzTraP2, band interpolation and Boltzmann transport (46 atoms, 4 bands, 316 irreducible k-points): 3 s on 4 vCPUs (AMD EPYC).", "Together these used 67 vCPU-minutes."]}}